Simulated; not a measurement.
{"formula": "Na4CdP2", "space_group": "R-3m", "property": "shifts of the vibrations at Γ with pressure", "method": {"name": "harmonic modes at Γ, from force constants by displacements in r²SCAN+rVV10, in cells with 2% less and more volume, with the shape and atoms relaxed", "program": "Our DFT code, with our own scripts for the modes and their slopes", "known_error": "In our tests on 14 insulators without moments, half of 62 measured slopes, all under 10 cm⁻¹ per GPa, were met within 0.4, and nine in ten within 1.1."}, "notes": ["A Grüneisen parameter is −d ln ν/d ln V, and a slope is that times the frequency over the bulk modulus, both at zero pressure and 0 K.", "In our tests, two codes' Grüneisen parameters differed by up to 0.15 for lines above 170 cm⁻¹, and mostly by up to 0.4 for those from 90 to 150, and none under 90 was compared. For a line near 90 cm⁻¹ that pressure softens fast, they were −5.9 and −4.4.", "Polar modes are taken at their transverse frequencies.", "The remaining notes are on the crystal's structure and ground state.", "The gap in r²SCAN+rVV10 is typically 20 to 30% too narrow, by our tests."], "values": {"highest_mode_slope_cm-1_per_GPa": 10.0, "highest_mode_gruneisen_parameter": 0.75, "least_gruneisen_parameter_of_modes_from_50_cm-1": -0.5, "modes": [{"frequency_cm-1": 58, "symmetry": "Eg", "allowed_in": "Raman", "gruneisen_parameter": -0.5, "slope_cm-1_per_GPa": -1.0, "kinetic_energy_and_motion": "Na 52%, P 48%"}, {"frequency_cm-1": 85, "symmetry": "Eu", "allowed_in": "infrared", "gruneisen_parameter": 0.3, "slope_cm-1_per_GPa": 0.9, "kinetic_energy_and_motion": "Cd 57%, Na 29%; bends CdP₂ groups"}, {"frequency_cm-1": 105, "symmetry": "A1g", "allowed_in": "Raman", "gruneisen_parameter": 0.6, "slope_cm-1_per_GPa": 2.5, "kinetic_energy_and_motion": "Na 99%"}, {"frequency_cm-1": 109, "symmetry": "A2u", "allowed_in": "infrared", "gruneisen_parameter": 0.5, "slope_cm-1_per_GPa": 2.1, "kinetic_energy_and_motion": "Na 83%"}, {"frequency_cm-1": 159, "symmetry": "A1g", "allowed_in": "Raman", "gruneisen_parameter": 1.6, "slope_cm-1_per_GPa": 9.3, "kinetic_energy_and_motion": "Na 100%"}, {"frequency_cm-1": 168, "symmetry": "A2u", "allowed_in": "infrared", "gruneisen_parameter": 1.5, "slope_cm-1_per_GPa": 9.6, "kinetic_energy_and_motion": "Na 82%"}, {"frequency_cm-1": 176, "symmetry": "Eu", "allowed_in": "infrared", "gruneisen_parameter": 1.54, "slope_cm-1_per_GPa": 10.3, "kinetic_energy_and_motion": "Na 86%"}, {"frequency_cm-1": 184, "symmetry": "Eg", "allowed_in": "Raman", "gruneisen_parameter": 1.64, "slope_cm-1_per_GPa": 11.4, "kinetic_energy_and_motion": "Na 88%"}, {"frequency_cm-1": 208, "symmetry": "Eg", "allowed_in": "Raman", "gruneisen_parameter": 1.76, "slope_cm-1_per_GPa": 13.8, "kinetic_energy_and_motion": "Na 60%, P 40%"}, {"frequency_cm-1": 212, "symmetry": "Eu", "allowed_in": "infrared", "gruneisen_parameter": 1.74, "slope_cm-1_per_GPa": 13.9, "kinetic_energy_and_motion": "Na 50%, P 50%"}, {"frequency_cm-1": 334, "symmetry": "A1g", "allowed_in": "Raman", "gruneisen_parameter": 0.72, "slope_cm-1_per_GPa": 9.1, "kinetic_energy_and_motion": "P 99%; stretches Cd–P symmetrically"}, {"frequency_cm-1": 353, "symmetry": "A2u", "allowed_in": "infrared", "gruneisen_parameter": 0.75, "slope_cm-1_per_GPa": 10.0, "kinetic_energy_and_motion": "P 69%, Cd 30%; stretches Cd–P antisymmetrically"}], "bulk_modulus_GPa": 26, "percent_change_of_axes_for_1_percent_of_volume": {"a": 0.37, "c": 0.27}}, "structure": {"cell": {"a": 4.968, "c": 25.486}, "sites": [["Na", "6c", 0, 0, 0.2065], ["Na", "6c", 0, 0, 0.4057], ["Cd", "3a", 0, 0, 0], ["P", "6c", 0, 0, 0.0938]], "relaxed_in": "r²SCAN+rVV10", "starting_structure": "a calculated one from the Materials Project"}, "ground_state": {"method": "r²SCAN+rVV10", "program": "our DFT code", "energy_above_hull_meV_per_atom": 19, "magnetic_order": "none"}, "repeats": [{"of": "the vibrations' shifts with pressure", "report": ["The three cells' force constants were calculated again, by displacements in VASP with r²SCAN+rVV10, which gives a Grüneisen parameter of −0.44 at 58 cm⁻¹, 0.69 at 334 cm⁻¹ and 0.73 at 353 cm⁻¹. The strained cells and the bulk modulus are the first calculation's, and weren't repeated."]}], "notes_on_the_results": {"notes": ["A separate calculation of its harmonic spectrum, by frozen waves, found no imaginary mode at its own wavevectors."]}, "run_times": {"this_property": ["Our DFT code, r²SCAN+rVV10 relaxation in a fixed cell, 5 runs (7 atoms, 256 k-points): from 6 s (1 step) to 10 s (4 steps) on 16 vCPUs (AMD EPYC), summing to 40 s.", "Our DFT code, r²SCAN+rVV10 finite-difference Γ-point phonons with their ground state, 4 runs (7 atoms): from 33 s (196 k-points) to 85 s (500 k-points) on 16 vCPUs (Intel Xeon), summing to 4.2 min.", "Together these used 79 vCPU-minutes."]}}